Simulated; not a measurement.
{"formula": "CuGaTeSe", "space_group": "Cc", "property": "point defect", "of": {"defect": "Te on Se's site"}, "method": {"name": "HSE06 supercell at one k-point, with the atoms held where r²SCAN+rVV10 left them after a search in PBEsol, and corrected for its size", "program": "VASP 6.6.1, with our DFT code for the band gap and the permittivities, and pydefect 0.10.1 for the correction"}, "notes": ["Charges from +2 to −2 were calculated, in a supercell of 48 atoms whose images lie 10.8 Å apart. There, at one mean-value k-point, away from Γ, VASP relaxed 15 defect structures with PBEsol, and then, with r²SCAN+rVV10, the best at each charge that the defect held. A relaxation stops, often at its first step in the second functional, once it is predicted to gain under 4 meV more in the first or 8 meV in the second, and that gain is counted. One that runs out of steps may have up to 50 meV left. The size correction (after Kumagai and Oba) uses a static permittivity of 12.4 to 13.5 by axis.", "An electron that might trap itself beside it wasn't sought. Only the nearest neighbours are listed, so longer bonds may be left out.", "The remaining notes are on the crystal's structure and ground state.", "r²SCAN+rVV10 puts Cu's and Ag's filled d levels too high, so such a compound's gap is typically 0.6 to 1.1 eV too narrow, and can close."], "values": {"host_band_gap_eV": 1.36, "stable_charges": [0], "transition_levels": []}, "structure": {"cell": {"a": 8.189, "b": 8.187, "c": 7.026, "beta": 125.01}, "sites": [["Cu", "4a", 0, 0.138, 0], ["Ga", "4a", 0.0242, 0.3854, 0.4995], ["Te", "4a", 0.1337, 0.1195, 0.7503], ["Se", "4a", 0.1417, 0.3725, 0.2492]], "relaxed_in": "r²SCAN+rVV10", "starting_structure": "a calculated one from the Open Quantum Materials Database"}, "ground_state": {"method": "r²SCAN+rVV10", "program": "our DFT code", "energy_above_hull_meV_per_atom": 14, "magnetic_order": "none"}, "notes_on_the_results": {"notes": ["VASP then ran HSE06 on one of the defect's structures and on the perfect cell, with the atoms held. Those are the states that were stable in r²SCAN or might become so, and the hybrid hasn't tested any other charge. The valence-band top is the perfect cell's highest level, moved by r²SCAN's step from its k-point to the true top, and the gap of 1.4 eV is HSE06's by our DFT code. These values leave out spin–orbit coupling, which narrows the ground state's gap by 0.08 eV.", "The defect is neutral at every Fermi level, with no level found in the gap. No positive state was found to be stable in the gap. No negative state was found to be stable in the gap.", "Counting from the valence-band top, the study from r²SCAN+rVV10's energies, in the same gap, has no level in the gap.", "At a charge of 0, it has 2 Cu at 2.53 Å and 2 Ga at 2.59 Å, where Se had 2 Cu at 2.40 Å and 2 Ga at 2.45 Å."], "on_the_method": {"known_error": "This sort of defect wasn't checked systematically, but donors' levels deeper than 0.1 eV were 0.3 eV from measured ones on average, and anion vacancies' 0.5 eV."}}, "run_times": {"this_property": ["Our DFT code, r²SCAN single point, 2 runs (8 atoms): 7 s (60 k-points) and 16 s (200 k-points) on 4 vCPUs (AMD EPYC).", "Our DFT code, r²SCAN single point with band energies (8 atoms, 128 k-points, bands at 172 k-points): 19 s on 16 vCPUs (AMD EPYC).", "Our DFT code, r²SCAN single point with band energies (8 atoms, 128 k-points, bands at 5 k-points): 12 s on 4 vCPUs (AMD EPYC).", "Our DFT code, HSE06 single point with band energies (8 atoms, 75 k-points, bands at 2 k-points): 2.0 min on 16 vCPUs (AMD EPYC).", "Our DFT code, r²SCAN single point with band energies (8 atoms, 100 k-points, bands at 4 k-points): 14 s on 4 vCPUs (AMD EPYC).", "Our DFT code, r²SCAN DFPT Γ-point phonons, permittivity and Born charges with their ground state (8 atoms, 200 k-points, further k-points of its own for the field's response): 4.8 min on 16 vCPUs (AMD EPYC).", "pydefect, finite-size charge corrections, 12 runs: 2 to 3 s each on 4 vCPUs (AMD EPYC), summing to 31 s.", "Its runs, timed or not, include those on the perfect crystal, and the semilocal search for the defect's structures."]}}